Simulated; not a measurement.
{"formula": "Y2NiIr3Si4", "space_group": "P-4m2", "property": "Mössbauer parameters", "of": {"nucleus": "193Ir"}, "method": {"name": "r²SCAN", "program": "dft", "known_error": "These runs use the DFT code's usual PAW data, as the ground state did."}, "notes": ["The hyperfine field rests on the calculated magnetic order, leaves out its orbital and dipolar parts, which can be as large, and isn't given as a value. It has hardly been tested at this nucleus, and may be several times off.", "Spin–orbit coupling is left out, which can move the gradients at and beside Ir. In our tests it moved some heavy elements' by next to nothing, and Bi's in Bi₂Se₃ by over half.", "The gradients are those of the magnetic state, whose order, uneven filling of the orbitals or slight distortion can give a site a gradient or an asymmetry that the structure's symmetry forbids."], "caution": "The crystal's structure or ground state is in some doubt; see the notes after the results.", "values": {"sites": {"Ir1": {"isomer_shift_mm_per_s": 0.57, "quadrupole_splitting_mm_per_s": -0.65, "Vzz_1e21_V_per_m2": -4.19, "asymmetry": 0, "Vzz_axis": "along c", "contact_hyperfine_field_T": null}, "Ir2": {"isomer_shift_mm_per_s": 1.46, "quadrupole_splitting_mm_per_s": 0.42, "Vzz_1e21_V_per_m2": 2.48, "asymmetry": 0.78, "Vzz_axis": "at right angles to c", "contact_hyperfine_field_T": null}}, "mean_isomer_shift_mm_per_s": 1.16}, "structure": {"cell": {"a": 4.061, "c": 9.877}, "sites": [["Y", "2g", 0, 0.5, 0.2513], ["Ni", "1a", 0, 0, 0], ["Ir", "1b", 0.5, 0.5, 0], ["Ir", "2g", 0, 0.5, 0.6309], ["Si", "1c", 0.5, 0.5, 0.5], ["Si", "1d", 0, 0, 0.5], ["Si", "2g", 0, 0.5, 0.8713]], "relaxed_in": "r²SCAN", "starting_structure": "a calculated one from the Alexandria database"}, "ground_state": {"method": "r²SCAN", "program": "dft", "energy_above_hull_meV_per_atom": 62, "magnetic_order": "ferromagnetic", "kind_of_order_is_decided_in_this_method": false}, "notes_on_the_results": {"notes": ["The parameters are for atoms at rest. Velocities are for the γ ray of 73 keV. The splitting has the sign of eQVzz, for the ground level's tabulated quadrupole moment Q of +751 mb (Stone, IAEA, INDC(NDS)-0833, 2021). A site's number counts its element's sites in the structure's order.", "At Ir1 the calculation gives a contact hyperfine field of +41.0 T, counted as positive along the crystal's net spin moment.", "At Ir2 the calculation gives a contact hyperfine field of −1.3 T, counted as positive along the crystal's net spin moment.", "By Löwdin's projections in the DFT code, Ir1's d orbitals hold 8.13 electrons, and dxy + dx²−y² − (dxz + dyz)/2 − dz² is −0.15, with z along the axis of Vzz; Ir2's d orbitals hold 8.16 electrons, and dxy + dx²−y² − (dxz + dyz)/2 − dz² is 0.00, with z along the axis of Vzz. These counts move charge from anions to cations, so they compare only between sites with like neighbours, and to about 0.03 electron. A positive imbalance makes Vzz more positive, but uneven p orbitals, which aren't counted, often outweigh it.", "The isomer shift is against Ir metal, from the density at the nucleus by a straight line that is fitted to the measured shifts of 7 sites. So few sites make the known error itself unsure, and five of them are complex ions, which we calculated in salts of our own choice.", "The remaining notes are on the crystal's structure and ground state.", "The magnetic order is undecided, since the lowest states are too close to rank with confidence. DFT often gives a metal weak moments that the real one lacks, so this one's may not be real."]}, "run_times": {"this_property": ["r²SCAN single point with electric field gradients (10 atoms, 2,352 k-points, spin-polarised): 2.4 min on 16 vCPUs (Intel Xeon).", "r²SCAN single point with electric field gradients on a coarser k-mesh as a check (10 atoms, 1,152 k-points, spin-polarised): 2.3 min on 4 vCPUs (Intel Xeon).", "r²SCAN single point (10 atoms, 576 k-points, spin-polarised): 42 s on 16 vCPUs (AMD EPYC).", "Together these used 58 vCPU-minutes."]}}